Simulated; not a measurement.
{"material": "amorphous SiO₂/largely crystalline HfO₂ with an oxide layer of 75% Tl and 25% Al", "family": "dipole layers between amorphous silica and largely crystalline hafnia", "design": {"dopant": "Al", "codopant": "Tl", "share": 75}, "added_cations_1e14_per_cm2": {"Al": 1.81, "Tl": 5.44}, "method": "Learned potentials made this structure. NEP89 quenched the two films, and PET-MAD relaxed them, and then, with every mass set to 25 u, melted the middle of the stack at 5000 K, held it at 3200 K for 4.5 ps, cooled it to 1400 K in 9 ps and then to 100 K, and relaxed it. r²SCAN at 500 eV (PAW, Γ point, dipole correction) then relaxed it for up to 12 steps, towards 0.12 eV/Å. Atoms tagged 0 stayed where the potentials put them, and those tagged 2 moved as one body. The undoped stacks' and crystalline oxides' values were calculated beforehand in the DFT code, with the same PAW files. A threshold shift is the vacuum step of a blank, which is the same stack with a layer of HfO₂, less this stack's.", "check_against_measurements": "This method missed its check: for six elements, differences between mean shifts were 0.32 V off, where 0.25 was allowed and predicting no change gives 0.44. That supports a large change's direction, and not its size. The other quantities are unchecked. Measured with Al alone, in other stacks: +40 mV for each 10¹⁴/cm² (Suarez-Segovia et al., IEEE Electron Device Letters), and +0.12 V for 0.56 nm of its oxide (Zheng et al., IEEE Transactions on Electron Devices, 2022). No measured shift was compared for Tl.", "limits": "There is no silicon channel, gate metal or fixed charge, and the layer was put at the interface by hand. The potentials have no explicit long-range electrostatics. PET-MAD's energies favour large dipoles more than r²SCAN's do, so it probably exaggerates differences between layers. The slab's free faces can set its gap. The melt's height is fixed by an assumed volume for each oxide, which the added thickness mostly repeats.", "note": "This is one small glass. Its step scatters from glass to glass by 0.6 to 1.2 V, depending on the layer, so only the mean of many is a prediction. A state's shares are as the DFT code divides it among the atoms, and another division would give other shares.", "zero_of_the_shifts": "The blank only adds HfO₂ to HfO₂, which should shift nothing, yet its vacuum step lies 0.26 ± 0.05 V from that of the stack with no layer, for an unknown cause. So the zero of these shifts is unsure by about that much, and those from the blank were mostly more negative than the measured ones.", "threshold_shift_of_all_cells_V": {"mean": -1.077, "standard_error": 0.091, "cells": 123, "mean_from_the_stack_with_no_layer": -0.815}, "r2SCAN": {"vacuum_step_hafnia_less_silica_eV": -0.906, "slab_gap_eV": 3.079, "highest_filled_state_shares": {"O": 0.62, "Si": 0.01, "Hf": 0.03, "Al": 0.01, "Tl": 0.34}, "lowest_empty_state_shares": {"O": 0.33, "Si": 0.01, "Hf": 0.05, "Al": 0.0, "Tl": 0.61}, "threshold_shift_V": -0.37, "largest_force_left_eV_per_angstrom": 0.097, "dopants": {"Al": {"effective_coordination_number": 3.99, "oxygen_bond_angstrom": 1.772, "share_of_its_oxygens_on_Si": 0.5, "share_of_its_oxygens_on_Hf": 0.5}, "Tl": {"effective_coordination_number": 3.34, "oxygen_bond_angstrom": 2.631, "share_of_its_oxygens_on_Si": 0.39, "share_of_its_oxygens_on_Hf": 0.67}}, "Si_O_Si_bridges": 45, "oxygens_on_one_Si": 6, "O_O_bonds": 0}, "structure_from_the_learned_potentials": {"cell_angstrom": [10.5, 10.5, 29.0], "elements": "O O O O O O Si O Si Si Si O O O O O Si Si Si O O O O O O Si Si Si O O O Si O O O O Si O O O O Si O O O O Si Si O O Si Si O O Si O O O O O Si Si Si Si O O O Si O O O Si O O Hf O O Hf Hf Hf O O O Hf O O O O Hf O O O Hf O O Hf O O O O Hf O Hf O O Hf O O O O O O Hf Hf Hf O Hf Hf O O O Hf Hf O Hf O O O Hf O Hf O O O O O O O O Hf Hf O O Hf O O O Al O Tl Tl Tl Tl O O Al Tl Tl", "tags": "01000110010010111010110110011101111010000110111101110000110000011010101022221112112112212212212122211122122221112211111112221112121121212122221111111111111111", "positions_angstrom": [[2.609, 7.785, 8.3], [7.944, 3.914, 11.366], [5.663, 5.964, 8.516], [4.306, 8.141, 6.351], [8.296, 1.01, 6.188], [6.731, 8.07, 11.918], [9.645, 0.37, 12.124], [8.242, 5.737, 7.511], [5.286, 4.387, 8.45], [9.298, 3.079, 11.426], [10.488, 8.053, 6.465], [6.395, 3.799, 7.441], [2.894, 3.477, 11.781], [2.153, 3.563, 5.731], [5.596, 3.895, 9.937], [1.513, 9.802, 9.108], [1.507, 4.357, 11.7], [8.825, 5.439, 6.025], [1.262, 8.204, 9.118], [3.838, 4.085, 7.788], [4.447, 1.492, 10.121], [1.29, 5.84, 12.365], [0.274, 1.742, 6.021], [8.782, 1.742, 12.142], [6.53, 10.199, 13.405], [6.728, 1.001, 6.518], [0.624, 3.317, 6.265], [6.955, 9.557, 14.934], [7.765, 6.878, 9.783], [0.146, 0.42, 10.883], [6.477, 1.127, 8.146], [5.494, 0.438, 9.32], [0.145, 3.568, 12.228], [6.308, 10.351, 10.626], [5.452, 3.09, 12.204], [6.797, 8.0, 7.535], [0.718, 3.284, 9.298], [1.538, 8.068, 5.947], [9.853, 0.628, 8.216], [2.889, 5.972, 6.276], [6.051, 10.086, 6.094], [0.249, 7.137, 12.084], [1.519, 1.878, 9.308], [4.785, 4.361, 5.371], [3.749, 1.168, 12.706], [1.344, 4.533, 10.094], [4.091, 2.266, 11.615], [0.562, 0.563, 9.338], [9.567, 6.902, 5.727], [9.741, 2.948, 9.882], [6.991, 9.657, 11.934], [7.581, 6.807, 11.382], [9.976, 4.324, 5.696], [4.895, 9.647, 8.416], [7.15, 6.618, 8.328], [6.222, 2.207, 5.534], [0.876, 7.732, 10.645], [9.155, 6.672, 11.888], [7.487, 4.775, 5.262], [0.604, 3.731, 7.82], [3.409, 4.463, 6.254], [5.507, 8.925, 7.097], [6.265, 3.812, 5.82], [6.351, 4.145, 11.348], [0.307, 8.115, 13.37], [0.049, 7.833, 8.117], [10.356, 0.252, 13.531], [2.859, 7.511, 6.716], [6.438, 5.691, 11.821], [9.984, 9.557, 6.116], [8.597, 9.708, 11.774], [9.77, 0.587, 6.609], [8.903, 3.482, 21.724], [1.91, 8.733, 21.731], [7.153, 10.146, 22.209], [3.653, 1.087, 23.738], [1.917, 1.722, 17.94], [3.668, 0.703, 18.446], [1.85, 3.146, 19.561], [5.405, 2.234, 23.312], [3.736, 7.373, 19.861], [2.046, 4.489, 18.015], [3.658, 8.778, 23.689], [0.155, 0.405, 18.001], [7.0, 0.354, 15.951], [1.906, 6.011, 21.921], [7.156, 6.337, 23.733], [0.191, 4.565, 19.985], [7.155, 4.896, 22.208], [1.906, 3.483, 21.727], [7.201, 4.562, 20.079], [5.408, 3.48, 21.725], [3.654, 10.146, 22.212], [5.434, 7.226, 18.041], [8.905, 8.731, 21.727], [7.248, 5.851, 18.412], [0.156, 6.337, 23.736], [5.403, 0.759, 21.924], [7.155, 1.088, 23.734], [9.0, 1.756, 17.776], [0.174, 5.643, 18.063], [7.114, 7.36, 19.846], [8.904, 2.234, 23.309], [3.656, 3.529, 23.683], [6.999, 6.084, 16.401], [1.907, 7.482, 23.313], [1.905, 0.761, 21.923], [0.154, 1.089, 23.736], [3.657, 6.335, 23.734], [3.623, 4.61, 20.085], [8.423, 8.886, 14.761], [1.67, 7.004, 18.473], [0.155, 10.148, 22.212], [3.655, 4.896, 22.207], [8.749, 8.599, 19.63], [5.278, 1.907, 17.906], [5.422, 3.236, 19.576], [3.673, 5.882, 18.436], [0.107, 10.17, 16.132], [3.639, 2.095, 19.886], [7.174, 2.067, 19.594], [5.406, 7.483, 23.309], [1.905, 2.234, 23.311], [0.154, 8.779, 23.687], [5.435, 8.548, 19.605], [3.673, 9.921, 20.101], [8.726, 9.806, 18.086], [8.905, 0.758, 21.921], [2.068, 8.579, 19.625], [5.403, 8.731, 21.724], [7.088, 0.617, 18.108], [0.139, 1.962, 19.714], [5.406, 6.008, 21.919], [2.152, 9.739, 18.024], [7.152, 8.78, 23.684], [5.346, 9.914, 18.112], [7.155, 3.53, 23.685], [7.102, 9.921, 20.044], [0.152, 3.53, 23.682], [0.155, 4.898, 22.209], [8.906, 7.483, 23.312], [8.906, 6.01, 21.921], [0.179, 9.56, 19.873], [8.952, 3.117, 19.513], [5.812, 8.477, 15.322], [0.391, 5.824, 16.136], [3.882, 6.266, 16.32], [10.097, 9.386, 14.598], [5.414, 4.707, 18.239], [5.103, 2.044, 14.848], [3.126, 9.468, 12.397], [2.193, 4.366, 15.437], [2.125, 7.966, 15.809], [8.861, 4.491, 18.015], [9.231, 6.995, 18.535], [5.521, 7.036, 16.267], [9.056, 2.197, 15.353], [8.771, 5.854, 14.793]]}, "structure_after_r2SCAN": {"cell_angstrom": [10.5, 10.5, 29.0], "elements": "O O O O O O Si O Si Si Si O O O O O Si Si Si O O O O O O Si Si Si O O O Si O O O O Si O O O O Si O O O O Si Si O O Si Si O O Si O O O O O Si Si Si Si O O O Si O O O Si O O Hf O O Hf Hf Hf O O O Hf O O O O Hf O O O Hf O O Hf O O O O Hf O Hf O O Hf O O O O O O Hf Hf Hf O Hf Hf O O O Hf Hf O Hf O O O Hf O Hf O O O O O O O O Hf Hf O O Hf O O O Al O Tl Tl Tl Tl O O Al Tl Tl", "tags": "01000110010010111010110110011101111010000110111101110000110000011010101022221112112112212212212122211122122221112211111112221112121121212122221111111111111111", "positions_angstrom": [[2.609, 7.785, 8.3], [7.977, 3.721, 11.2], [5.663, 5.964, 8.516], [4.306, 8.141, 6.351], [8.296, 1.01, 6.188], [6.802, 7.893, 11.76], [9.664, 0.243, 12.097], [8.242, 5.737, 7.511], [5.286, 4.387, 8.45], [9.342, 2.917, 11.377], [10.488, 8.053, 6.465], [6.395, 3.799, 7.441], [2.94, 3.244, 11.859], [2.153, 3.563, 5.731], [5.571, 3.878, 9.933], [1.485, 9.74, 9.141], [1.588, 4.142, 11.698], [8.825, 5.439, 6.025], [1.27, 8.153, 9.111], [3.838, 4.085, 7.788], [4.499, 1.418, 10.149], [1.404, 5.634, 12.321], [0.274, 1.742, 6.021], [8.798, 1.614, 12.146], [6.596, 9.792, 13.359], [6.728, 1.001, 6.518], [0.624, 3.317, 6.265], [7.119, 8.868, 14.712], [7.849, 6.75, 9.749], [0.201, 0.438, 10.896], [6.477, 1.127, 8.146], [5.523, 0.4, 9.323], [0.187, 3.402, 12.189], [6.349, 10.25, 10.592], [5.528, 2.958, 12.198], [6.797, 8.0, 7.535], [0.8, 3.186, 9.257], [1.538, 8.068, 5.947], [9.853, 0.628, 8.216], [2.889, 5.972, 6.276], [6.051, 10.086, 6.094], [0.382, 6.909, 11.976], [1.587, 1.782, 9.193], [4.785, 4.361, 5.371], [3.914, 0.954, 12.755], [1.49, 4.356, 10.097], [4.181, 2.086, 11.691], [0.57, 0.522, 9.332], [9.567, 6.902, 5.727], [9.835, 2.823, 9.848], [7.06, 9.468, 11.823], [7.695, 6.628, 11.341], [9.976, 4.324, 5.696], [4.895, 9.647, 8.416], [7.15, 6.618, 8.328], [6.222, 2.207, 5.534], [0.977, 7.533, 10.574], [9.276, 6.49, 11.804], [7.487, 4.775, 5.262], [0.604, 3.731, 7.82], [3.409, 4.463, 6.254], [5.507, 8.925, 7.097], [6.265, 3.812, 5.82], [6.398, 4.004, 11.319], [0.553, 7.897, 13.215], [0.049, 7.833, 8.117], [10.3, 0.008, 13.522], [2.859, 7.511, 6.716], [6.582, 5.522, 11.854], [9.984, 9.557, 6.116], [8.655, 9.589, 11.619], [9.77, 0.587, 6.609], [9.254, 2.371, 21.401], [2.262, 7.622, 21.408], [7.505, 9.035, 21.886], [4.005, -0.024, 23.415], [2.28, 0.724, 17.643], [4.012, -0.342, 18.158], [2.221, 2.1, 19.256], [5.756, 1.123, 22.989], [4.074, 6.3, 19.491], [2.407, 3.452, 17.705], [4.01, 7.667, 23.366], [0.523, -0.583, 17.774], [7.208, -0.452, 15.828], [2.258, 4.9, 21.598], [7.508, 5.226, 23.41], [0.525, 3.506, 19.646], [7.506, 3.785, 21.885], [2.257, 2.372, 21.404], [7.542, 3.518, 19.738], [5.76, 2.369, 21.402], [4.006, 9.035, 21.89], [5.791, 6.223, 17.699], [9.256, 7.62, 21.404], [7.574, 4.825, 18.057], [0.508, 5.226, 23.413], [5.755, -0.352, 21.601], [7.507, -0.023, 23.411], [9.335, 0.756, 17.542], [0.514, 4.577, 17.74], [7.465, 6.291, 19.504], [9.256, 1.123, 22.986], [4.008, 2.418, 23.36], [7.298, 5.121, 16.03], [2.259, 6.371, 22.99], [2.257, -0.35, 21.6], [0.506, -0.022, 23.413], [4.009, 5.224, 23.411], [3.987, 3.54, 19.74], [8.606, 8.308, 14.418], [1.972, 5.969, 18.122], [0.507, 9.037, 21.889], [4.007, 3.785, 21.885], [9.106, 7.528, 19.297], [5.583, 0.924, 17.609], [5.746, 2.213, 19.26], [4.015, 4.848, 18.053], [0.488, 9.366, 15.888], [3.985, 1.016, 19.612], [7.493, 1.027, 19.334], [5.758, 6.372, 22.986], [2.257, 1.123, 22.988], [0.506, 7.668, 23.364], [5.775, 7.489, 19.289], [4.016, 8.831, 19.786], [9.083, 8.78, 17.785], [9.257, -0.353, 21.598], [2.407, 7.514, 19.3], [5.755, 7.62, 21.402], [7.452, -0.42, 17.883], [0.498, 0.917, 19.432], [5.758, 4.897, 21.596], [2.479, 8.727, 17.741], [7.504, 7.668, 23.361], [5.695, 8.903, 17.849], [7.507, 2.419, 23.363], [7.464, 8.832, 19.737], [0.504, 2.419, 23.36], [0.507, 3.787, 21.886], [9.258, 6.372, 22.99], [9.258, 4.899, 21.599], [0.522, 8.486, 19.58], [9.281, 2.082, 19.223], [6.095, 7.643, 15.037], [0.693, 4.584, 15.803], [4.233, 5.278, 15.983], [10.231, 8.972, 14.377], [5.763, 3.674, 17.882], [5.814, 1.747, 15.04], [3.548, 9.186, 12.637], [2.536, 3.083, 15.205], [2.254, 6.862, 15.439], [9.176, 3.44, 17.681], [9.573, 5.956, 18.147], [5.832, 6.122, 15.919], [9.322, 1.92, 15.386], [9.13, 5.315, 14.506]]}, "run_times": ["melt and quench of 2 cells with the learned potential PET-MAD, 64 runs (158 atoms): 2,006 to 5,754 s each on 4 vCPUs (AMD EPYC, Intel Xeon).", "r²SCAN relaxation, 123 runs (158 atoms): 98 to 1,261 s each on 16 vCPUs (AMD EPYC, Intel Xeon).", "HSE06 single point, 4 runs (158 atoms): 378 to 661 s each on 16 vCPUs (AMD EPYC, Intel Xeon)."]}